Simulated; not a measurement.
{"formula": "Ba2PdAu", "space_group": "P2_1/m", "property": "optical response and colour of a metal", "method": {"name": "r²SCAN", "program": "dft", "known_error": "In our tests on 21 metals, its reflectance near 633 nm missed the measured one by 4 percentage points in the median, but by 19 to 28 in copper, TiN and AuAl₂, and in an earlier test by 38 in VN."}, "notes": ["The spectrum is that of independent particles, without local fields or spin–orbit coupling. The free electrons' damping isn't calculated, but taken as 0.1 eV. The transitions between bands are smeared by 0.1 eV, and their lifetimes, which would smooth peaks and dips, are left out.", "A reflectance is a flat surface's at normal incidence, and the colour is that of its mirror reflection in daylight. They and ε are means over polarisations. The film is free-standing and has that mean ε, and the sunlight is AM1.5G. The sphere is far smaller than the wavelength, and a value for a range is a mean over photon energy.", "r²SCAN puts the filled d bands of Au too high, so any transitions from them begin too low, in a true metal by some tenths of an eV.", "The lowest plasmon is taken as the first energy at which ε₁ rises through zero with an ε₂ under 2, or under 5 if that zero is sharp. The strongest peak of energy loss can lie far higher."], "caution": "The crystal's structure or ground state is in some doubt; see the notes after the results.", "structure": {"cell": {"a": 6.463, "b": 4.766, "c": 8.946, "beta": 110.34}, "sites": [["Ba", "2e", 0.2253, 0.25, 0.4347], ["Ba", "2e", 0.2285, 0.25, 0.928], ["Pd", "2e", 0.6399, 0.25, 0.2852], ["Au", "2e", 0.6493, 0.25, 0.7876]], "relaxed_in": "r²SCAN", "starting_structure": "a calculated one from the Open Quantum Materials Database"}, "values": {"unscreened_plasma_energy_of_free_electrons_eV": 3.69, "least_unscreened_plasma_energy_over_polarisations_eV": 3.16, "polarisation_of_plasmon_and_onset": "in the direction in which the crystal conducts best", "lowest_plasmon_eV": 7.86, "interband_onset_eV": null, "reflectance_percent": {"450 nm": 42, "550 nm": 42, "633 nm": 44, "650 nm": 44}, "permittivity_at_633_nm": {"ε1": 0.69, "ε2": 12}, "interband_ε2": {"0.5 eV": 9.2, "0.75 eV": 8.7, "1 eV": 10, "1.25 eV": 11, "1.5 eV": 15, "2 eV": 12, "3 eV": 8.4, "5 eV": 4.4}, "colour_CIELAB": {"L*": 71, "a*": 1, "b*": 1, "C*": 1}, "sunlight_absorbed_by_an_opaque_piece_percent": 54, "daylight_through_a_10_nm_film_percent": 39, "width_of_hyperbolic_range_eV": 0.0, "absorption_of_a_small_sphere_in_water_um2_per_um3": {"400 to 700 nm": 22, "700 to 1350 nm": 9.2}, "mean_interband_ε2_from_800_to_2500_nm": 11}, "ground_state": {"method": "r²SCAN", "program": "dft", "energy_above_hull_meV_per_atom": 0, "magnetic_order": "none"}, "notes_on_the_results": {"notes": ["The free electrons' plasma energy is 3.69 eV (4.1 along b, 3.7 along c and 3.2 perpendicular to the bc plane). The plasmon is given for light polarised in the direction in which the crystal conducts best. That polarisation's ε₁ first rises through zero at 1.01 eV, but with an ε₂ of 10 that is too damped to count as a plasmon. The lowest zero that is sharp, or has little loss, is the plasmon at 7.86 eV.", "Up to 8 eV, the mean ε₂ of the transitions between bands has a local peak of 16 at 1.6 eV. For light polarised in the direction in which the crystal conducts best, the ε₂ of the transitions between bands is already over 1 at 0.3 eV, the lowest energy that is looked at, so no onset is given. A clear window, in which it stays under 1 just above the plasmon, is looked for only where the plasmon lies under 5 eV.", "At 633 nm, by axis, ε is −3.2 + 15i along b, 2.3 + 11i at 17° from a and 3.0 + 10i at 37° from c. Depending on the polarisation, the reflectance runs from 36 to 54%, a contrast of 18 points.", "Between 0.5 and 5 eV, a small sphere of it in water absorbs with its most prominent peak at 4.19 eV, where its cross-section for each volume is 77 μm² per μm³ and ε is −2.3 + 3.8i for the polarisation that absorbs most. The sphere's plasmon needs ε₁ near −3.5 and a small ε₂.", "From 3.84 eV to 5.62 eV, ε₁ is negative for one polarisation and positive for another, and that is the widest of several such stretches. But to count as hyperbolic it has to be larger in size than ε₂ in both, and no such range is 0.05 eV wide. Within that stretch it comes nearest at 4.49 eV, where ε is −1.1 + 3.1i along b and 1.4 + 4.1i at 4° from c.", "The remaining notes are on the crystal's structure and ground state.", "Learned potentials relaxed some other structures of this formula and put them higher, and DFT didn't calculate them, so one may still be lower."]}, "run_times": {"this_property": ["r²SCAN single point with independent-particle optics (8 atoms, 240 k-points, 120-point k-mesh for the optics, 159 bands, k·p interpolation between the k-points): 2.7 min on 4 vCPUs (AMD EPYC)."]}}